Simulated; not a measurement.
{"formula": "FeRh5Pt6", "space_group": "Immm", "property": "plasma frequency and Fermi velocity", "method": {"name": "r²SCAN", "program": "The DFT code and BoltzTraP2 26.3.1", "known_error": "In our tests on 28 metals, its plasma frequencies missed the measured ones by 13% in the median and were mostly too high, most of all in the magnets Fe and FeSn, at 1.7 and 2.6 times the measured."}, "notes": ["BoltzTraP2 interpolated the bands from 10416 irreducible k-points. The sums over the Fermi surface are at 300 K, without spin–orbit coupling. The plasma frequency is Drude's, unscreened. All electrons are taken to have one mean free path λ, which isn't calculated. Correlations that make electrons heavier are left out.", "These are the figures of the magnetic order that is given, and can change much with that order.", "The remaining notes are on the crystal's structure and ground state.", "r²SCAN puts the magnetic metals Cr, Fe and Co too low in energy beside many of their compounds, so one that has been made can seem unstable, most of all where that element is among its competing phases.", "r²SCAN can give a metal moments that are too large, or that the real one lacks, and can choose the wrong order."], "structure": {"cell": {"a": 3.857, "b": 7.766, "c": 11.574}, "sites": [["Fe", "2a", 0, 0, 0], ["Rh", "2d", 0.5, 0, 0.5], ["Rh", "4i", 0, 0, 0.3365], ["Rh", "4j", 0.5, 0, 0.1635], ["Pt", "4h", 0, 0.2543, 0.5], ["Pt", "8l", 0, 0.2467, 0.1666]], "relaxed_in": "r²SCAN", "starting_structure": "a calculated one from the Alexandria database"}, "values": {"plasma_frequency_eV": 3.28, "rms_fermi_velocity_1e5_m_per_s": 2.21, "resistivity_times_mean_free_path_1e-16_ohm_m2": 11.4, "lowest_plasma_frequency_eV": 2.83, "highest_plasma_frequency_eV": 3.53, "resistivity_times_mean_free_path_along_best_axis_1e-16_ohm_m2": 10.3, "resistivity_times_mean_free_path_along_worst_axis_1e-16_ohm_m2": 14.7}, "ground_state": {"method": "r²SCAN", "program": "dft", "energy_above_hull_meV_per_atom": 23, "magnetic_order": "antiferromagnetic"}, "notes_on_the_results": {"notes": ["The plasma frequency is 3.53 eV along b, 3.43 along a and 2.83 along c, with a root mean square of 3.28. On their own k-mesh, these sums have 1.22 states per eV and atom at the Fermi level.", "The resistivity times λ is 10.3 × 10⁻¹⁶ Ω m² along a, 10.3 along b and 14.7 along c, with a harmonic mean of 11.4."]}, "run_times": {"this_property": ["r²SCAN single point with band energies, 96 runs (24 atoms, 270 k-points, spin-polarised): from 78 s (bands at 50 k-points) to 6.0 min (bands at 230 k-points) on 16 vCPUs (Intel Xeon), summing to 5.4 h.", "BoltzTraP2, band interpolation and Boltzmann transport, 5 runs (24 atoms): from 6 s (40 bands, 50 irreducible k-points) to 38 s (42 bands, 1,836 irreducible k-points) on 4 vCPUs (AMD EPYC), summing to 70 s.", "BoltzTraP2, band interpolation and Boltzmann transport, 2 runs (24 atoms, 42 bands): 1.8 min (5,004 irreducible k-points) and 7.5 min (10,416 irreducible k-points) on 32 vCPUs.", "Together these used 92 vCPU-hours."]}}